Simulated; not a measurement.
{"material": "amorphous N₄₂W₄₁Si₁₇", "nominal_atomic_percent": {"N": 42.0, "Si": 17.0, "W": 41.0}, "how_its_cells_were_made": "The learned potential PET-MAD-S 1.6 cooled 6 melts of about 100 atoms (starting temperature 3200 to 3700 K) at 71 to 81 K/ps, with its pressure corrected to DFT's, to 45% of their starting temperature, and then to 300 K in a few ps. VASP, in r²SCAN at one k-point, without spin, then relaxed each glass's atoms and volume at 0 K. Springs keep nitrogen atoms from pairing while a cell is hot, so a real melt might lose that nitrogen as gas. So fast a quench leaves more disorder than a real glass has, and the composition may really crystallise or unmix. A quench can leave far fewer Si–N bonds than a sputtered film has.", "cell": "Number 2 of 6. One cell's values scatter about the glass's.", "atoms_in_the_cell": {"N": 42, "Si": 17, "W": 41}, "structure": {"method": "A learned potential's quench, relaxed in r²SCAN by VASP.", "cubic_cell_side_angstrom": 10.767, "positions_angstrom": {"N": [[10.46, 7.7, 6.9], [0.51, 3.76, 7.48], [5.5, 6.34, 1.99], [1.7, 6.7, 8.22], [9.11, 7.4, 3.59], [8.48, 1.11, 10.21], [4.58, 9.58, 5.56], [8.6, 2.78, 5.21], [1.19, 3.74, 3.65], [9.76, 5.47, 5.68], [3.51, 3.31, 5.31], [3.32, 10.24, 1.71], [9.36, 9.84, 8.61], [6.55, 8.57, 3.24], [5.21, 1.06, 7.01], [2.65, 8.52, 10.15], [10.38, 3.79, 10.16], [1.8, 9.04, 4.97], [9.96, 9.97, 5.63], [3.8, 4.9, 3.02], [2.46, 1.18, 6.75], [0.08, 0.56, 1.22], [6.69, 9.69, 7.29], [8.5, 4.23, 7.84], [4.21, 5.83, 5.52], [2.29, 0.85, 9.73], [9.07, 1.96, 2.61], [8.81, 9.15, 0.74], [2.22, 2.18, 1.61], [5.06, 0.87, 9.9], [4.72, 2.05, 1.71], [2.28, 3.61, 10.17], [3.01, 0.91, 3.95], [9.43, 10.09, 3.14], [1.3, 9.45, 7.82], [5.48, 9.29, 0.22], [4.05, 3.93, 7.95], [7.48, 0.34, 5.05], [6.75, 0.4, 2.31], [3.16, 5.9, 0.39], [0.2, 1.7, 5.64], [3.77, 9.81, 8.28]], "Si": [[2.73, 8.23, 8.4], [1.19, 6.43, 3.04], [10.61, 7.03, 10.15], [7.03, 8.04, 7.76], [6.6, 3.83, 10.47], [8.92, 8.96, 4.4], [0.59, 9.01, 6.17], [8.13, 4.95, 1.49], [3.4, 1.08, 2.32], [4.01, 6.74, 2.87], [5.27, 6.89, 8.8], [6.27, 1.03, 3.89], [0.34, 10.3, 2.57], [9.85, 0.71, 9.09], [2.37, 0.16, 8.14], [5.03, 10.14, 7.15], [10.56, 8.6, 8.46]], "W": [[9.68, 2.63, 6.84], [9.09, 7.19, 1.46], [7.79, 3.38, 3.34], [7.13, 6.49, 3.28], [2.34, 4.83, 4.73], [9.71, 5.49, 3.71], [8.67, 0.29, 1.38], [3.87, 10.1, 10.57], [6.4, 8.81, 5.06], [4.11, 4.75, 9.89], [2.39, 8.89, 2.88], [8.86, 6.41, 7.38], [2.36, 4.34, 1.57], [0.78, 2.14, 10.71], [5.26, 4.16, 4.65], [0.3, 2.47, 2.47], [6.88, 9.16, 1.41], [1.98, 7.31, 0.81], [6.05, 6.47, 6.11], [3.45, 5.97, 7.41], [8.94, 2.83, 0.68], [3.69, 2.2, 10.69], [6.34, 1.5, 0.62], [7.87, 2.3, 8.73], [8.29, 8.06, 9.91], [6.49, 6.35, 0.18], [6.78, 2.2, 6.07], [10.7, 5.05, 1.04], [4.25, 1.54, 5.33], [2.4, 3.27, 7.01], [5.29, 2.36, 8.51], [8.39, 0.07, 6.94], [3.6, 7.81, 5.14], [5.55, 4.19, 2.01], [1.16, 4.92, 9.1], [6.49, 4.72, 8.14], [0.75, 5.68, 6.66], [7.85, 4.68, 5.69], [9.51, 0.99, 4.5], [8.79, 5.23, 9.68], [1.35, 0.45, 4.8]]}}, "density": {"method": "The volume that VASP's r²SCAN gave after the learned potential's quench.", "known_error": "Against 31 measured amorphous metals it was 3% high on average, and its root-mean-square error in a change was 9%.", "g_per_cm3": 11.4}, "resistivity": {"method": "Calculated by the Kubo–Greenwood formula, in r²SCAN without spin, by our plane-wave PAW DFT code, at 500 eV on a shifted 3×3×3 mesh. The formula's delta function is broadened to a half-width of 0.1 eV at 1/e of its height. The conductivity is averaged over the axes. The structure is VASP's relaxed one, with no thermal motion, so the temperature enters only by the Fermi function. Spin–orbit coupling, localisation beyond the cell, and a real sample's impurities, voids and surfaces are left out.", "known_error": "Our check covered only alloys that are at least half metal, which this isn't. One paper's six films of Ta, W or Mo, with over half Si and N, came out at 0.4 to 1.1 of their measured values.", "cautions": ["Some of these results are doubtful; see the notes after them."], "at_300_k_microohm_cm": 489.0, "at_other_broadenings_microohm_cm": {"0.05 eV": 656.0, "0.2 eV": 431.0, "0.4 eV": 372.0}, "notes_on_the_results": {"cautions": ["In this cell, the program found no broadening at which the conductivity is level at 300 K.", "Halving or doubling the broadening changes it by over a fifth, so it isn't converged."]}}, "density_of_states": {"method": "Our sums over the same levels, in r²SCAN without spin, by our plane-wave PAW DFT code, each broadened by exp(−x²/s²) with s = 0.15 eV, and counting both spins.", "known_error": "It wasn't checked against measurements. A measured Sommerfeld coefficient is larger than the bare one, by the electrons' coupling to vibrations and spins.", "at_the_fermi_level_per_ev_and_atom": 0.28}, "run_times": ["r²SCAN ground state and Kubo–Greenwood sums in our DFT code (100 atoms): 136 s on 16 vCPUs (AMD EPYC)."]}